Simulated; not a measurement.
{"formula": "LaSc5Mg4", "space_group": "P4/mmm", "property": "magnetic ground state among collinear orders", "method": {"name": "r²SCAN", "program": "dft", "known_error": "On metals with no moment on V to Ni or in an f shell in our tests, it told rightly whether a magnet has a net moment or is an antiferromagnet in 4 of 7, gave moments to 7 of 18 that have no magnetic order, and made weak magnets' moments several times too large. Its competing phases and elements may have used any of our builds. Put on one zero, their energies agreed within 0.13 meV per atom in nine of ten, but about one magnetic run in fifty ended in another state."}, "notes": ["The moments are spins alone, and a site's is that within a sphere whose radius is about 0.4 of its atom's shortest bond.", "A label such as Sc1 counts that element's sites, in the structure's order.", "r²SCAN can give a metal moments that are too large, or that the real one lacks, and can choose the wrong order."], "caution": "Some of these results are doubtful; see the notes after them.", "structure": {"cell": {"a": 3.59, "c": 19.328}, "sites": [["La", "1a", 0, 0, 0], ["Sc", "1d", 0.5, 0.5, 0.5], ["Sc", "2h", 0.5, 0.5, 0.1248], ["Sc", "2h", 0.5, 0.5, 0.3138], ["Mg", "2g", 0, 0, 0.2198], ["Mg", "2g", 0, 0, 0.4067]], "relaxed_in": "r²SCAN", "starting_structure": "a calculated one from the Alexandria database"}, "values": {"magnetic_order": "antiferromagnetic", "kind_of_order_is_decided_in_this_method": true, "net_moment_μB_per_formula_unit": 0.0, "site_moments_μB": {"Sc1": [0.31, -0.31], "Sc2": [0.43, -0.43], "Sc3": [0.1, -0.1]}, "list_of_orders": [{"order": "the ground state's order (spins opposed in none of the Sc1–Sc1 pairs at 3.58 Å, none of the Sc2–Sc2 pairs at 3.58 Å and all at 4.87 Å)", "energy_meV_per_magnetic_atom": -22}, {"order": "spins opposed in none of the Sc2–Sc2 pairs at 3.58 Å and all at 4.87 Å (0.4 μB on only 2/5 of the Sc)", "energy_meV_per_magnetic_atom": -19.6}, {"order": "spins opposed in half of the Sc2–Sc2 pairs at 3.58 Å, none of the Sc2–Sc3 pairs at 3.63 Å, none of the Sc2–Sc2 pairs at 4.87 Å and half of the Sc2–Sc3 pairs at 5.10 Å", "energy_meV_per_magnetic_atom": -9.3}, {"order": "parallel spins on Sc3 with Sc1 and Sc2 opposed (0.2 μB on only 2/5 of the Sc)", "energy_meV_per_magnetic_atom": 0}]}, "ground_state": {"method": "r²SCAN", "program": "dft", "energy_above_hull_meV_per_atom": 54}, "notes_on_the_results": {"notes": ["By their coarse meshes of k-points, the list's energies can be several meV off.", "Spins are parallel out to 3.59 Å, and opposed in all of the Sc2–Sc2 pairs at 4.82 Å and in none of the Sc1–Sc1 pairs at 5.08 Å. The spins form (001) layers 4.8 to 7.3 Å apart, three up and three down.", "This is the lowest state found from 13 collinear starts. The list's distances and energies, per magnetic atom, are from rougher runs with fewer k-points, on the structure relaxed from parallel spins. With the two compared states relaxed and with the full k-points, this state lies 24 meV per magnetic atom below parallel spins. The list leaves out further states, from +0.6 up. The atoms that count as magnetic here are 3/5 of the Sc."]}}